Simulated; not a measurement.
{"formula": "Zn2TeSe", "space_group": "P3m1", "property": "point defect", "of": {"defect": "Te vacancy"}, "method": {"name": "HSE06 supercell at one k-point, with the atoms held where r²SCAN+rVV10 left them after a search in PBEsol, and corrected for its size", "program": "VASP 6.6.1, with our DFT code for the band gap and the permittivities, and pydefect 0.10.1 for the correction", "known_error": "Seven anion vacancies' levels were 0.5 eV from measured ones on average."}, "notes": ["Charges from +2 to −4 were calculated, in a supercell of 48 atoms whose images lie 10.7 Å apart. There, at one mean-value k-point, away from Γ, VASP relaxed 22 defect structures with PBEsol, and then, with r²SCAN+rVV10, the best at each charge that the defect held. A relaxation stops, often at its first step in the second functional, once it is predicted to gain under 4 meV more in the first or 8 meV in the second, and that gain is counted. One that runs out of steps may have up to 50 meV left. The size correction (after Kumagai and Oba) uses a static permittivity of 9.7 to 10.1 by axis.", "The remaining notes are on the crystal's structure and ground state.", "Without spin–orbit coupling, a narrow gap in r²SCAN+rVV10 of a compound of Sb, Te, Hg or Tl can be too wide as well as too narrow.", "With spin–orbit coupling a gap in r²SCAN+rVV10 is usually too narrow, so it needn't be nearer the real one than the gap without."], "caution": "The crystal's structure or ground state is in some doubt; see the notes after the results.", "structure": {"cell": {"a": 4.139, "c": 6.809}, "sites": [["Zn", "1a", 0, 0, 0], ["Zn", "1b", "1/3", "2/3", 0.4679], ["Te", "1a", 0, 0, 0.613], ["Se", "1b", "1/3", "2/3", 0.1092]], "relaxed_in": "r²SCAN+rVV10", "starting_structure": "a calculated one from the Alexandria database"}, "values": {"host_band_gap_eV": 1.5, "stable_charges": [2, 0], "further_charges_may_be_stable": true, "transition_levels": [{"charges": "+2/0", "above_valence_band_eV": 0.53, "below_conduction_band_eV": 0.97}]}, "ground_state": {"method": "r²SCAN+rVV10", "program": "our DFT code", "energy_above_hull_meV_per_atom": 36, "magnetic_order": "none"}, "notes_on_the_results": {"notes": ["VASP then ran HSE06 on four of the defect's structures and on the perfect cell, with the atoms held. Those are the states that were stable in r²SCAN or might become so, and the hybrid hasn't tested any other charge. The valence-band top is the perfect cell's highest level, moved by r²SCAN's step from its k-point to the true top, and the gap of 1.5 eV is HSE06's by our DFT code. These values leave out spin–orbit coupling, which narrows the ground state's gap by 0.26 eV.", "As the Fermi level rises through the gap, the defect's charge goes from +2 to 0. (+2/0) lies 0.53 eV above the valence-band top and 0.97 eV below the conduction-band bottom. It takes more than one electron at once, and there the charge +1 lies at most 0.53 eV higher (which is what a free hole adds to the charge of 0), so the size of any negative U isn't known. No negative state was found to be stable in the gap (though the crossing (0/−2) lies only 0.21 eV inside the conduction band).", "Counting from the valence-band top, the study from r²SCAN+rVV10's energies, in the same gap, has (+2/0) at 0.40 eV.", "At a charge of +2, its 4 nearest Zn (at first 2.59 to 2.63 Å away) move about 0.5 Å outwards. At a charge of 0, its 4 nearest Zn (at first 2.59 to 2.63 Å away) move by up to 0.7 Å outwards and 0.7 Å inwards.", "The remaining notes are on the crystal's structure and ground state.", "Another structure of this formula, one from Alexandria in space group I-42d, lies 22 meV per atom below the crystal."]}, "run_times": {"this_property": ["Our DFT code, r²SCAN single point, 2 runs (4 atoms): 5 s (144 k-points) and 7 s (450 k-points) on 4 vCPUs (AMD EPYC).", "Our DFT code, r²SCAN single point with band energies, 2 runs (4 atoms, 144 k-points): 5 s (bands at 4 k-points) and 9 s (bands at 82 k-points) on 4 vCPUs (AMD EPYC).", "Our DFT code, HSE06 single point (4 atoms, 196 k-points): 19 s on 16 vCPUs (AMD EPYC).", "Our DFT code, r²SCAN single point with band energies (4 atoms, 240 k-points, bands at 4 k-points): 5 s on 4 vCPUs (AMD EPYC).", "Our DFT code, r²SCAN DFPT Γ-point phonons, permittivity and Born charges with their ground state (4 atoms, 288 k-points, 972-point k-mesh for the density and further k-points of its own for the field's response): 25 s on 16 vCPUs (AMD EPYC).", "pydefect, finite-size charge corrections, 26 runs: 2 s each on 4 vCPUs (AMD EPYC), summing to 52 s.", "Its runs, timed or not, include those on the perfect crystal, and the semilocal search for the defect's structures."]}}